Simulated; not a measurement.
{"formula": "Ti2Ru5GeB2", "space_group": "P4/mbm", "property": "electric field gradients and quadrupole couplings", "method": {"name": "r²SCAN", "program": "dft", "known_error": "In our tests on 74 crystals, 83 quadrupole couplings of various elements lay typically 10% from the measured ones, and within 25% four times in five, though small ones can be far off."}, "notes": ["The gradients are for atoms at rest. Vzz is the tensor's principal value of largest size. A coupling is the size of eQVzz/h, for the isotope's tabulated quadrupole moment Q (Stone, IAEA, INDC(NDS)-0833, 2021). A site's number counts its element's sites in the structure's order."], "caution": "Some of these results are doubtful; see the notes after them.", "values": {"sites": {"Ti": {"Vzz_1e21_V_per_m2": 2.09, "asymmetry": 0.79, "isotope": "49Ti", "quadrupole_coupling_size_MHz": 12.5, "highest_NQR_line_MHz": 2.49}, "Ru1": {"Vzz_1e21_V_per_m2": -4.78, "asymmetry": 0.09, "isotope": "101Ru", "quadrupole_coupling_size_MHz": 53.2, "highest_NQR_line_MHz": 15.9}, "Ru2": {"Vzz_1e21_V_per_m2": 2.5, "asymmetry": 0.89, "isotope": "101Ru", "quadrupole_coupling_size_MHz": 27.8, "highest_NQR_line_MHz": 7.47}, "Ge": {"Vzz_1e21_V_per_m2": 6.94, "asymmetry": 0.0, "isotope": "73Ge", "quadrupole_coupling_size_MHz": 32.9, "highest_NQR_line_MHz": 5.48}, "B": {"Vzz_1e21_V_per_m2": 0.15, "asymmetry": 0.22, "Vzz_axis": "at right angles to c", "isotope": "11B", "quadrupole_coupling_size_MHz": 0.147, "highest_NQR_line_MHz": 0.074}}}, "structure": {"cell": {"a": 9.15, "c": 2.972}, "sites": [["Ti", "4g", 0.1745, 0.6745, 0], ["Ru", "2c", 0, 0.5, 0.5], ["Ru", "8j", 0.0725, 0.2122, 0.5], ["Ge", "2a", 0, 0, 0], ["B", "4g", 0.3751, 0.8751, 0]], "relaxed_in": "r²SCAN", "starting_structure": "a calculated one from the Alexandria database"}, "ground_state": {"method": "r²SCAN", "program": "dft", "energy_above_hull_meV_per_atom": 0, "magnetic_order": "none"}, "notes_on_the_results": {"notes": ["By Löwdin's projections, B's p orbital along the axis of Vzz holds 0.89 electrons, and the two across it 0.87 each on average. These counts move charge from anions to cations, so they compare only between sites with like neighbours, and to about 0.03 electron. In our tests an imbalance of under 0.2 electron followed the gradient poorly.", "At Ti, Ru1, Ru2 and Ge, a coarser mesh of k-points may change the gradient by up to a quarter, or by 0.04 × 10²¹ V/m² where it is small.", "Where the asymmetry is near 1, Vzz's sign and axis say little."]}, "run_times": {"this_property": ["r²SCAN single point with electric field gradients, 2 runs (20 atoms): 11 s (352 k-points) and 18 s (750 k-points) on 16 vCPUs (AMD EPYC).", "r²SCAN single point (20 atoms, 352 k-points): 29 s on 16 vCPUs (Intel Xeon).", "Together these used 15 vCPU-minutes."]}}